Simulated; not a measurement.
{"formula": "HgCd3Te4", "space_group": "P-43m", "property": "point defect", "of": {"defect": "Fe on Cd's site"}, "method": {"name": "HSE06 supercell at one k-point, with the atoms held where r²SCAN+rVV10 left them after a search in PBEsol, and corrected for its size", "program": "VASP 6.6.1, with our DFT code for the band gap and the permittivities, and pydefect 0.10.1 for the correction", "known_error": "Twelve levels of V to Ni in five semiconductors, none an oxide or halide, lay 0.2 eV too near the valence band on average and up to 0.75."}, "notes": ["Charges from +4 to −2 were calculated, in a supercell of 48 atoms whose images lie 11.3 Å apart. There, at one mean-value k-point, away from Γ, VASP relaxed 31 defect structures with PBEsol, and then, with r²SCAN+rVV10, the best at each charge that the defect held. A relaxation stops, often at its first step in the second functional, once it is predicted to gain under 4 meV more in the first or 8 meV in the second, and that gain is counted. One that runs out of steps may have up to 50 meV left. The size correction (after Kumagai and Oba) uses a static permittivity of 13.2.", "Where Fe has a partly filled d or f shell, its levels are less sure, since its structures and spins are r²SCAN's, and a hybrid too can misplace such a shell.", "An electron that might trap itself beside it wasn't sought. Places off the site weren't searched at a charge of 0, and so small an ion may lie lower at one. Only the nearest neighbours are listed, so longer bonds may be left out.", "The remaining notes are on the crystal's structure and ground state.", "The ground state's two gaps alone don't show whether spin–orbit coupling has inverted the bands.", "Without spin–orbit coupling, a narrow gap in r²SCAN+rVV10 of a compound of Sb, Te, Hg or Tl can be too wide as well as too narrow.", "With spin–orbit coupling a gap in r²SCAN+rVV10 is usually too narrow, unless the bands are inverted, so it needn't be nearer the real one than the gap without."], "caution": "Some of these results are doubtful; see the notes after them.", "structure": {"cell": {"a": 6.519}, "sites": [["Hg", "1a", 0, 0, 0], ["Cd", "3c", 0, 0.5, 0.5], ["Te", "4e", 0.2506, 0.2506, 0.2506]], "relaxed_in": "r²SCAN+rVV10", "starting_structure": "an ordered model of a disordered alloy, made by putting other elements into a structure from the Materials Project or the Crystallography Open Database and relaxing it with the learned potential PET-OMat"}, "values": {"host_band_gap_eV": 1.12, "stable_charges": [0], "transition_levels": []}, "ground_state": {"method": "r²SCAN+rVV10", "program": "our DFT code", "energy_above_hull_meV_per_atom": 4, "magnetic_order": "none"}, "notes_on_the_results": {"notes": ["VASP then ran HSE06 on three of the defect's structures and on the perfect cell, with the atoms held. Those are the states that were stable in r²SCAN or might become so, and the hybrid hasn't tested any other charge. The valence-band top is the perfect cell's highest level, moved by r²SCAN's step from its k-point to the true top, and the gap of 1.1 eV is HSE06's by our DFT code. These values leave out spin–orbit coupling, which narrows the ground state's gap by 0.26 eV.", "The defect is neutral at every Fermi level, with no level found in the gap. No positive state was found to be stable in the gap (though the crossing (+1/0) lies only 0.17 eV inside the valence band). No negative state was found to be stable in the gap.", "Counting from the valence-band top, the study from r²SCAN+rVV10's energies, in the same gap, has (+1/0) at 0.29 eV.", "At a charge of 0, with four unpaired electrons and 96% of the atoms' spin on one Fe, it has 4 Te at 2.65 Å, where Cd had 4 Te at 2.82 Å.", "Another form of this crystal is 1 meV per atom lower, so this one may be unstable to a distortion that this supercell can't hold."]}, "run_times": {"this_property": ["Our DFT code, r²SCAN single point, 2 runs (8 atoms): 6 s (32 k-points) and 10 s (128 k-points) on 4 vCPUs (AMD EPYC).", "Our DFT code, r²SCAN single point with band energies, 3 runs (8 atoms, 5×5×5 k-mesh): from 9 s (bands at 2 k-points) to 16 s (bands at 36 k-points) on 4 vCPUs (AMD EPYC), summing to 35 s.", "Our DFT code, HSE06 single point (8 atoms, 54 k-points): 28 s on 16 vCPUs (AMD EPYC).", "Our DFT code, r²SCAN DFPT Γ-point phonons, permittivity and Born charges with their ground state (8 atoms, 128 k-points, 128-point k-mesh for the density and further k-points of its own for the field's response): 70 s on 16 vCPUs (AMD EPYC).", "pydefect, finite-size charge corrections, 36 runs: 1 to 3 s each on 4 vCPUs, summing to 76 s.", "Its runs, timed or not, include those on the perfect crystal, and the semilocal search for the defect's structures."]}}